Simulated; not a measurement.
{"formula": "C14H14CuN4O6", "space_group": "P-1", "property": "electric field gradients and quadrupole couplings", "method": {"name": "r²SCAN+rVV10", "program": "dft", "known_error": "In our tests on 74 crystals, none a known magnet or with a U, 83 quadrupole couplings lay typically 10% from the measured ones, but small ones can be far off, and in four salts with nearly degenerate d orbitals Fe's Mössbauer splittings were mostly 1.6 to 3 times too large."}, "notes": ["The gradients are for atoms at rest. Vzz is the tensor's principal value of largest size. A coupling is the size of eQVzz/h, for the isotope's tabulated quadrupole moment Q (Stone, IAEA, INDC(NDS)-0833, 2021). A site's number counts its element's sites in the structure's order.", "The gradients are those of the magnetic state, whose order, uneven filling of the orbitals or slight distortion can give a site a gradient or an asymmetry that the structure's symmetry forbids. Where it makes a site's atoms differ, the largest is given. An NQR line leaves out the hyperfine field of that order, which would split it.", "Our tests had no ²H, and no ¹⁴N in a molecule. Where water or a CH₃, NH₃ or NH₄ group turns, a measured coupling is an average, and can be far smaller.", "The remaining notes are on the crystal's structure and ground state.", "r²SCAN binds monovalent Cu in oxides too weakly against divalent Cu and the metal, by about 0.1 eV for each Cu atom in our test against measurement. So it makes Cu₂O unstable against CuO and Cu, though the real one is stable.", "Without a U, the gap in r²SCAN+rVV10 of a compound with moments on an open d shell can be several times too narrow.", "r²SCAN+rVV10 can choose the wrong magnetic order, or give one to a crystal that really has none."], "caution": "Some of these results are doubtful; see the notes after them.", "values": {"sites": {"Cu": {"Vzz_1e21_V_per_m2": -18.1, "asymmetry": 0.48, "Vzz_axis": "at 87° to its shortest bond (to O)", "isotope": "63Cu", "quadrupole_coupling_size_MHz": 96.5, "highest_NQR_line_MHz": 50.0}, "C1": {"Vzz_1e21_V_per_m2": 3.44, "asymmetry": 0.19}, "C2": {"Vzz_1e21_V_per_m2": 3.78, "asymmetry": 0.51}, "C3": {"Vzz_1e21_V_per_m2": 3.89, "asymmetry": 0.28}, "C4": {"Vzz_1e21_V_per_m2": 1.69, "asymmetry": 0.26}, "C5": {"Vzz_1e21_V_per_m2": 3.41, "asymmetry": 0.65}, "C6": {"Vzz_1e21_V_per_m2": -3.57, "asymmetry": 0.03}, "C7": {"Vzz_1e21_V_per_m2": 3.42, "asymmetry": 0.15}, "O1": {"Vzz_1e21_V_per_m2": 10.9, "asymmetry": 0.96, "isotope": "17O", "quadrupole_coupling_size_MHz": 6.75, "highest_NQR_line_MHz": 1.8}, "O2": {"Vzz_1e21_V_per_m2": -11.6, "asymmetry": 0.6, "isotope": "17O", "quadrupole_coupling_size_MHz": 7.16, "highest_NQR_line_MHz": 2.02}, "O3": {"Vzz_1e21_V_per_m2": -14.9, "asymmetry": 0.09, "isotope": "17O", "quadrupole_coupling_size_MHz": 9.19, "highest_NQR_line_MHz": 2.75}, "N1": {"Vzz_1e21_V_per_m2": -6.73, "asymmetry": 0.05, "isotope": "14N", "quadrupole_coupling_size_MHz": 3.33, "highest_NQR_line_MHz": 2.53}, "N2": {"Vzz_1e21_V_per_m2": -7.79, "asymmetry": 0.27, "isotope": "14N", "quadrupole_coupling_size_MHz": 3.85, "highest_NQR_line_MHz": 3.15}, "H1": {"Vzz_1e21_V_per_m2": 2.86, "asymmetry": 0.06, "isotope": "2H", "quadrupole_coupling_size_MHz": 0.197, "highest_NQR_line_MHz": 0.151}, "H2": {"Vzz_1e21_V_per_m2": 2.72, "asymmetry": 0.06, "isotope": "2H", "quadrupole_coupling_size_MHz": 0.188, "highest_NQR_line_MHz": 0.144}, "H3": {"Vzz_1e21_V_per_m2": 2.78, "asymmetry": 0.07, "isotope": "2H", "quadrupole_coupling_size_MHz": 0.192, "highest_NQR_line_MHz": 0.148}, "H4": {"Vzz_1e21_V_per_m2": 2.74, "asymmetry": 0.08, "isotope": "2H", "quadrupole_coupling_size_MHz": 0.189, "highest_NQR_line_MHz": 0.146}, "H5": {"Vzz_1e21_V_per_m2": 2.6, "asymmetry": 0.09, "isotope": "2H", "quadrupole_coupling_size_MHz": 0.179, "highest_NQR_line_MHz": 0.139}, "H6": {"Vzz_1e21_V_per_m2": 2.72, "asymmetry": 0.08, "isotope": "2H", "quadrupole_coupling_size_MHz": 0.188, "highest_NQR_line_MHz": 0.145}, "H7": {"Vzz_1e21_V_per_m2": 2.72, "asymmetry": 0.07, "isotope": "2H", "quadrupole_coupling_size_MHz": 0.188, "highest_NQR_line_MHz": 0.145}}}, "structure": {"cell": {"a": 5.875, "b": 7.974, "c": 8.51, "alpha": 78.41, "beta": 76.12, "gamma": 88.71}, "sites": [["Cu", "1a", 0, 0, 0], ["C", "2i", 0.1038, 0.7421, 0.5187], ["C", "2i", 0.1167, 0.3458, 0.9637], ["C", "2i", 0.1386, 0.6591, 0.9383], ["C", "2i", 0.2388, 0.5037, 0.9009], ["C", "2i", 0.2643, 0.9173, 0.249], ["C", "2i", 0.474, 0.5067, 0.8099], ["C", "2i", 0.4734, 0.1804, 0.5735], ["O", "2i", 0.0664, 0.9248, 0.2164], ["O", "2i", 0.2093, 0.2055, 0.9456], ["O", "2i", 0.245, 0.7994, 0.8953], ["N", "2i", 0.2955, 0.8362, 0.3931], ["N", "2i", 0.3332, 0.4914, 0.2657], ["H", "2i", 0.0431, 0.2711, 0.5347], ["H", "2i", 0.0504, 0.8091, 0.6213], ["H", "2i", 0.1621, 0.6149, 0.5643], ["H", "2i", 0.3494, 0.0901, 0.6649], ["H", "2i", 0.4209, 0.9793, 0.1607], ["H", "2i", 0.4138, 0.3107, 0.577], ["H", "2i", 0.4831, 0.1576, 0.4499]], "relaxed_in": "r²SCAN+rVV10", "starting_structure": "a measured one from the Crystallography Open Database"}, "ground_state": {"method": "r²SCAN+rVV10", "program": "dft", "energy_above_hull_meV_per_atom": 275, "magnetic_order": "ferromagnetic", "kind_of_order_is_decided_in_this_method": false}, "notes_on_the_results": {"notes": ["By Löwdin's projections, Cu's d orbitals hold 9.27 electrons, and dxy + dx²−y² − (dxz + dyz)/2 − dz² is −0.64, with z along the axis of Vzz. These counts move charge from anions to cations, so they compare only between sites with like neighbours, and to about 0.03 electron. A positive imbalance makes Vzz more positive, but uneven p orbitals, which aren't counted, often outweigh it.", "Where the asymmetry is near 1, Vzz's sign and axis say little.", "The remaining notes are on the crystal's structure and ground state.", "Its volume ends 6% smaller than in the measured structure from which it began. The calculation leaves out thermal and zero-point expansion.", "The magnetic order is undecided, since the lowest states are too close to rank with confidence.", "The gap depends on the order: in r²SCAN+rVV10 and on the same k-points, another state, with opposed spins and no net moment, has a gap that is 0.13 eV wider."]}, "run_times": {"this_property": ["r²SCAN+rVV10 single point with electric field gradients (39 atoms, 120 k-points, spin-polarised): 75 s on 16 vCPUs (AMD EPYC).", "r²SCAN+rVV10 single point (39 atoms, 120 k-points, spin-polarised): 66 s on 16 vCPUs (AMD EPYC).", "Together these used 38 vCPU-minutes."]}}